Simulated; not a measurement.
{"subject": "Diffusion of Mg along the coincidence interface of Cu(001) with TiN(001)", "series": ["Solutes and the host's own atoms diffusing along the coincidence interface of Cu(001) with TiN(001), in which the moving element changes", "Diffusion of Mg along interfaces of Cu (fcc), in which the liner or cap changes"], "method": "Plane-wave PAW r²SCAN, at a cutoff of 510 eV, with no spin–orbit coupling, zero-point energy, tunnelling or entropy. The periodic cell has 177 sites and one defect, 9.1 Å from its images. Its size is fixed, as are the atoms at its second interface, 15.0 Å away through the Cu and 8.7 Å on the other side. The perfect crystal's cell has 108 sites, and meshes that are about as dense. A learned potential proposed the defect's forms and the hops between them, some of several atoms at once, from 4.5 Å into the Cu, where heights are negative, to 1.0 Å beyond the interface. The guest wasn't tried on the sites of the TiN or inside that, where it may lie lower. An optimiser of ours then relaxed on r²SCAN's forces the forms that might be lowest, and the forms and saddles of the lowest routes, aiming at 0.03 eV/Å, on 5 k-points and with a Gaussian smearing of 0.25 eV. Those runs had no spin. It passed by those of the host's hops that the potential, corrected by the case's DFT results, put about 0.3 eV or more under their route's top. Hops in which atoms pass from site to site in a ring round the cell were left out. Each relaxed hop was traced from end to end, in steps that move no atom by more than about 1 Å, so a short one may have no points but its ends and its top. No frequencies were calculated. Each energy is a single point on 30 k-points, with a search for lower electronic states, extrapolated from a smearing of 0.15 eV. There the program solves a few k-points and interpolates to the rest, and the search's trials take a coarser mesh. The other methods are such single points on r²SCAN's deciding structures, on 30 k-points, scaled to their own volume of Cu: PBEsol (480 eV, lengths × 0.9964) and RPBE (480 eV, lengths × 1.0269). Lengths, charges and moments are r²SCAN's. A route is a chain of hops that carries Mg on without end, at least partly along the named direction, and its migration barrier is its highest point over that defect's lowest form. A guest and its vacancy or extra atom travel together, within about half the cell's width, so routes on which they part are left out. Each activation energy counts from the lowest state in its own cell, so where the interface binds the mover it can have a higher one than the crystal and still carry more. An activation energy adds the cost of forming that defect from the lowest state of Mg in the same cell, with the host's atoms taken from or given to the perfect crystal.", "known_errors": "In random cases without a gap, a second search, twice as hard and on another potential, changed the easiest direction's value by 0.03 eV on average (2% of the mean value), and by over 0.1 eV in 4 of 32, and the other direction's by 0.02 eV on average (1% of the mean value), and by over 0.1 eV in 3 of 32. In tests, mostly of metals' grain boundaries, a new search in a cell of about twice the area changed the easiest direction's value by 0.15 eV on average (8% of the mean value), and by over 0.1 eV in 7 of 12, and the other direction's by 0.13 eV on average (6% of the mean value), and by over 0.1 eV in 3 of 11. One ordered boundary or interface at 0 K isn't a real one, which is more disordered and has many routes.", "lab_check": "This sort missed its lab check, of activation energies along wires' interfaces. Differences between liners or caps were off by 0.39 eV, or 128% of their measured size. Real liners and caps are often amorphous, and ours are crystals.", "clean_interface": {"method": "r²SCAN", "surface_cells_of_wire_and_partner": [13, 9], "angle_between_their_shortest_lattice_vectors_deg": 33.7, "wire_strain_percent": 0, "partner_principal_strains_percent": [1.5, 1.5], "wire_thickness_A": 15.0, "partner_thickness_A": 8.6, "wire_atoms_in_a_full_layer": 13, "wire_atoms_added_at_the_interface": 1, "wires_outer_layers": [{"atoms": 14, "spacing_from_the_partners_first_layer_A": 2.32}], "pairs_across_the_interface": {"Cu-N": {"shortest_A": 1.99, "within_2.44_A": {"pairs_per_nm2": 7.2, "mean_A": 2.01}}, "Cu-Ti": {"shortest_A": 2.67, "within_3.5_A": {"pairs_per_nm2": 45.7, "mean_A": 2.96}}}, "work_of_separation_J_m2": 1.44, "parted_face": "The faces keep the interface's own arrangement or number of atoms, so they aren't both perfect.", "work_of_adhesion_against_a_perfect_face_J_m2": 1.32, "work_of_parting_one_layer_within_the_wire_J_m2": 2.85, "found_by": "learned potentials' searches over translations and the number of the wire's atoms, with the lowest forms relaxed in r²SCAN. The orientation and termination were chosen, and the interface was kept sharp."}, "doubts": ["Some of these results are doubtful; see the notes after them."], "in_the_perfect_crystal": [{"defect": "Mg on a site", "searched": {"PET-MAD": {"starts": 5, "forms": 1}, "r²SCAN": {"forms": 1}}, "forms": [{"form": "A", "Mg": {"neighbours_A": {"Cu": [2.58, 2.58, 2.58, 2.58, 2.58, 2.58, 2.58, 2.58, 2.58, 2.58, 2.58, 2.58]}, "next_atom_beyond_those_A": 3.57, "Voronoi_volume_A3": 12.2, "from_the_nearest_Cu_site_A": 0.0, "Bader_charge_e": 1.59}, "over_the_lowest_form_eV": {"r²SCAN": 0.0}}], "lowest_form_over_the_lowest_state_of_Mg_here_eV": {"r²SCAN": 0.0, "PBEsol": 0.0, "RPBE": 0.0}}, {"defect": "Mg in place of Cu, with one Cu vacancy", "searched": {"PET-MAD": {"starts": 20, "forms": 6, "paths": 9}, "r²SCAN": {"forms": 2, "paths": 2, "further_tops_looked_at": 1}}, "forms": [{"form": "A", "Mg": {"neighbours_A": {"Cu": [2.53, 2.53, 2.53, 2.53, 2.57, 2.57, 2.66, 2.66, 2.66, 2.66, 2.74]}, "next_atom_beyond_those_A": 3.36, "Voronoi_volume_A3": 13.7, "from_the_nearest_Cu_site_A": 0.22, "Bader_charge_e": 1.58}, "emptiest_Cu_site_before_it_was_emptied": {"neighbours_A": {"Cu": [2.53, 2.53, 2.53, 2.53, 2.53, 2.53, 2.53, 2.53, 2.53, 2.53, 2.53, 2.53]}, "next_atom_beyond_those_A": 3.58, "Voronoi_volume_A3": 11.4}, "nearest_atom_to_that_site_now_A": 2.31, "Mg_to_that_A": 2.31, "over_the_lowest_form_eV": {"r²SCAN": 0.0}}, {"form": "B", "Mg": {"neighbours_A": {"Cu": [2.57, 2.58, 2.58, 2.58, 2.58, 2.58, 2.58, 2.59, 2.59, 2.59, 2.59, 2.59]}, "next_atom_beyond_those_A": 3.55, "Voronoi_volume_A3": 12.2, "from_the_nearest_Cu_site_A": 0.02, "Bader_charge_e": 1.59}, "emptiest_Cu_site_before_it_was_emptied": {"neighbours_A": {"Cu": [2.53, 2.53, 2.53, 2.53, 2.53, 2.53, 2.53, 2.53, 2.53, 2.53, 2.53, 2.53]}, "next_atom_beyond_those_A": 3.58, "Voronoi_volume_A3": 11.4}, "nearest_atom_to_that_site_now_A": 2.46, "Mg_to_that_A": 4.36, "over_the_lowest_form_eV": {"r²SCAN": 0.14}}], "lowest_form_over_the_lowest_state_of_Mg_here_eV": {"r²SCAN": 1.02, "PBEsol": 1.09, "RPBE": 0.89}, "main_hops": [{"hop": 1, "between_forms": ["A", "A"], "atoms_that_move_A": [["Mg", 2.08]], "Mg_at_the_top": {"neighbours_A": {"Cu": [2.42, 2.42, 2.42, 2.42, 2.77, 2.77, 2.77, 2.77]}, "next_atom_beyond_those_A": 3.29, "Voronoi_volume_A3": 15.1, "Bader_charge_e": 1.58}, "top_over_its_two_ends_eV": {"r²SCAN": [0.35, 0.35]}, "top_over_the_lowest_form_eV": {"r²SCAN": 0.35}}, {"hop": 2, "between_forms": ["A", "B"], "atoms_that_move_A": [["Cu", 2.44]], "Cu_at_the_top": {"neighbours_A": {"Cu": [2.33, 2.34, 2.34, 2.34]}, "next_atom_beyond_those_A": 2.7, "Voronoi_volume_A3": 14.4, "Bader_charge_e": 0.04}, "top_over_its_two_ends_eV": {"r²SCAN": [0.77, 0.63]}, "top_over_the_lowest_form_eV": {"r²SCAN": 0.77}}], "lowest_route_in_any_direction": {"hops_in_a_repeat": 7, "repeat_A": 2.53, "highest_hop": 2, "migration_barrier_eV": {"r²SCAN": 0.77, "PBEsol": 0.79, "RPBE": 0.66}}}, {"defect": "Mg as an interstitial, or on a site beside an interstitial Cu atom", "not_calculated": "The learned potential put this defect's forms, and any routes that it found, over 1 eV above another's."}], "at_the_interface": [{"defect": "Mg on a site", "searched": {"PET-MAD": {"starts": 30, "forms": 14}, "r²SCAN": {"forms": 2}}, "forms": [{"form": "A", "Mg": {"height_A": -2.65, "neighbours_A": {"Cu": [2.56, 2.59, 2.61, 2.66, 2.7, 2.73, 2.75, 2.77, 2.78, 2.8, 2.82, 2.98, 3.01, 3.13]}, "next_atom_beyond_those_A": 3.41, "Voronoi_volume_A3": 14.3, "from_the_nearest_Cu_site_A": 0.02, "Bader_charge_e": 1.6}, "over_the_lowest_form_eV": {"r²SCAN": 0.0}}], "lowest_form_over_the_lowest_state_of_Mg_here_eV": {"r²SCAN": 0.0, "PBEsol": 0.0, "RPBE": 0.0}}, {"defect": "Mg in place of Cu, with one Cu vacancy", "searched": {"PET-MAD": {"starts": 292, "forms": 215, "paths": 432}, "r²SCAN": {"forms": 29, "paths": 15, "further_tops_looked_at": 3}}, "forms": [{"form": "A", "Mg": {"height_A": -1.06, "neighbours_A": {"N": [2.16]}, "next_atom_beyond_those_A": 2.6, "Voronoi_volume_A3": 15.0, "from_the_nearest_Cu_site_A": 0.38, "Bader_charge_e": 1.59}, "emptiest_Cu_site_before_it_was_emptied": {"height_A": -1.44, "neighbours_A": {"Cu": [2.35, 2.36, 2.41, 2.51, 2.51, 2.59, 2.61, 2.69, 2.81], "Ti": [2.67]}, "next_atom_beyond_those_A": 3.06, "Voronoi_volume_A3": 12.7}, "nearest_atom_to_that_site_now_A": 1.75, "Mg_to_that_A": 2.2, "host_atoms_well_off_their_sites": 1, "over_the_lowest_form_eV": {"r²SCAN": 0.0}}, {"form": "B", "Mg": {"height_A": -1.03, "neighbours_A": {"N": [2.15], "Cu": [2.56, 2.56, 2.76, 2.76, 2.82, 2.82]}, "next_atom_beyond_those_A": 3.09, "Voronoi_volume_A3": 15.9, "from_the_nearest_Cu_site_A": 1.27, "Bader_charge_e": 1.6}, "emptiest_Cu_site_before_it_was_emptied": {"height_A": -1.39, "neighbours_A": {"Cu": [2.44, 2.44, 2.45, 2.47, 2.48, 2.48, 2.56, 2.61, 2.87], "Ti": [2.76], "N": [2.86]}, "next_atom_beyond_those_A": 3.27, "Voronoi_volume_A3": 12.6}, "nearest_atom_to_that_site_now_A": 1.27, "Mg_to_that_A": 1.27, "over_the_lowest_form_eV": {"r²SCAN": 0.0}}, {"form": "C", "Mg": {"height_A": -1.06, "neighbours_A": {"N": [2.15], "Cu": [2.55, 2.59, 2.66, 2.67, 2.72, 2.81, 2.88]}, "next_atom_beyond_those_A": 3.01, "Voronoi_volume_A3": 15.0, "from_the_nearest_Cu_site_A": 0.38, "Bader_charge_e": 1.6}, "emptiest_Cu_site_before_it_was_emptied": {"height_A": -1.56, "neighbours_A": {"Cu": [2.34, 2.36, 2.4, 2.42, 2.43, 2.45, 2.57, 2.57, 2.81], "Ti": [2.69]}, "next_atom_beyond_those_A": 3.22, "Voronoi_volume_A3": 11.8}, "nearest_atom_to_that_site_now_A": 2.04, "Mg_to_that_A": 2.1, "over_the_lowest_form_eV": {"r²SCAN": 0.04}}, {"form": "D", "Mg": {"height_A": -1.03, "neighbours_A": {"N": [2.19], "Cu": [2.57, 2.59, 2.64, 2.68, 2.74, 2.76, 2.88], "Ti": [2.91, 2.94]}, "next_atom_beyond_those_A": 3.1, "Voronoi_volume_A3": 15.1, "from_the_nearest_Cu_site_A": 0.31, "Bader_charge_e": 1.58}, "emptiest_Cu_site_before_it_was_emptied": {"height_A": -0.77, "neighbours_A": {"N": [1.99]}, "next_atom_beyond_those_A": 2.41, "Voronoi_volume_A3": 12.0}, "nearest_atom_to_that_site_now_A": 1.85, "Mg_to_that_A": 2.31, "over_the_lowest_form_eV": {"r²SCAN": 0.42}}, {"form": "E", "Mg": {"height_A": -0.95, "neighbours_A": {"N": [2.15], "Cu": [2.44, 2.49, 2.55, 2.63, 2.74, 2.75, 2.86], "Ti": [2.8]}, "next_atom_beyond_those_A": 3.04, "Voronoi_volume_A3": 13.9, "from_the_nearest_Cu_site_A": 0.25, "Bader_charge_e": 1.57}, "emptiest_Cu_site_before_it_was_emptied": {"height_A": -1.56, "neighbours_A": {"Cu": [2.34, 2.36, 2.4, 2.42, 2.43, 2.45, 2.57, 2.57, 2.81], "Ti": [2.69]}, "next_atom_beyond_those_A": 3.22, "Voronoi_volume_A3": 11.8}, "nearest_atom_to_that_site_now_A": 2.01, "Mg_to_that_A": 4.7, "over_the_lowest_form_eV": {"r²SCAN": 0.54}}], "main_hops": [{"hop": 1, "between_forms": ["one that isn't listed", "one that isn't listed"], "atoms_that_move_A": [["Cu", 2.23], ["Mg", 2.08], ["Cu", 0.97], ["Cu", 0.91]], "Mg_at_the_top": {"height_A": -2.96, "neighbours_A": {"Cu": [2.41, 2.54, 2.56, 2.67, 2.68, 2.74, 2.85, 2.86, 2.86, 2.92, 3.09]}, "next_atom_beyond_those_A": 3.11, "Voronoi_volume_A3": 14.7, "Bader_charge_e": 1.59}, "top_over_the_lowest_form_eV": {"r²SCAN": 1.02}}, {"hop": 2, "between_forms": ["one that isn't listed", "one that isn't listed"], "atoms_that_move_A": [["Cu", 1.54]], "Cu_at_the_top": {"height_A": -1.13, "neighbours_A": {"Cu": [2.39, 2.44, 2.45, 2.48, 2.64, 2.74, 2.93, 3.12], "N": [2.45, 3.13], "Ti": [2.69, 2.98]}, "next_atom_beyond_those_A": 3.46, "Voronoi_volume_A3": 13.9, "Bader_charge_e": -0.03}, "top_over_the_lowest_form_eV": {"r²SCAN": 1.02}}, {"hop": 3, "between_forms": ["one that isn't listed", "one that isn't listed"], "atoms_that_move_A": [["Mg", 2.46], ["Cu", 1.95], ["Cu", 1.24]], "Mg_at_the_top": {"height_A": -1.09, "neighbours_A": {"Cu": [2.42, 2.54, 2.72, 2.73, 2.74, 2.89, 3.01, 3.11], "N": [2.44, 3.03], "Ti": [2.72, 3.01]}, "next_atom_beyond_those_A": 3.61, "Voronoi_volume_A3": 15.4, "Bader_charge_e": 1.56}, "top_over_the_lowest_form_eV": {"r²SCAN": 1.05}}, {"hop": 4, "between_forms": ["E", "D"], "atoms_that_move_A": [["Mg", 2.17], ["Cu", 2.06]], "Mg_at_the_top": {"height_A": -1.05, "neighbours_A": {"N": [2.37, 3.01], "Cu": [2.44, 2.56, 2.64, 2.7, 2.76, 2.9, 2.94, 2.97], "Ti": [2.75, 2.93]}, "next_atom_beyond_those_A": 3.37, "Voronoi_volume_A3": 14.5, "Bader_charge_e": 1.56}, "top_over_its_two_ends_eV": {"r²SCAN": [0.53, 0.65]}, "top_over_the_lowest_form_eV": {"r²SCAN": 1.07}}], "lowest_route_along_[110]": {"highest_hop": 4, "migration_barrier_eV": {"r²SCAN": 1.07, "PBEsol": 1.04, "RPBE": 0.93}}, "lowest_route_along_[-110]": {"highest_hop": 4, "migration_barrier_eV": {"r²SCAN": 1.07, "PBEsol": 1.04, "RPBE": 0.93}}}, {"defect": "Mg as an interstitial, or on a site beside an interstitial Cu atom", "searched": {"PET-MAD": {"starts": 250, "forms": 120, "paths": 1020}, "r²SCAN": {"forms": 30, "paths": 18, "further_tops_looked_at": 12}}, "forms": [{"form": "A", "Mg": {"height_A": -2.7, "neighbours_A": {"Cu": [2.6, 2.62, 2.66, 2.71, 2.71, 2.72, 2.75, 2.77, 2.83, 2.93, 2.94, 2.96, 3.01, 3.11, 3.25]}, "next_atom_beyond_those_A": 3.51, "Voronoi_volume_A3": 14.6, "from_the_nearest_Cu_site_A": 0.13, "Bader_charge_e": 1.61}, "Cu_atom_farthest_off_a_site": {"height_A": -1.46, "neighbours_A": {"Cu": [2.3, 2.3, 2.33, 2.36, 2.55, 2.61, 2.64, 2.65], "Ti": [2.61]}, "next_atom_beyond_those_A": 3.11, "Voronoi_volume_A3": 12.2, "from_the_nearest_Cu_site_A": 1.24}, "Mg_to_that_A": 3.11, "host_atoms_well_off_their_sites": 3, "over_the_lowest_form_eV": {"r²SCAN": 0.0}}, {"form": "B", "Mg": {"height_A": -2.82, "neighbours_A": {"Cu": [2.38, 2.54, 2.55, 2.57, 2.61, 2.7, 2.73, 2.77, 2.78, 2.83, 2.87, 2.89, 3.04]}, "next_atom_beyond_those_A": 3.7, "Voronoi_volume_A3": 13.6, "from_the_nearest_Cu_site_A": 0.39, "Bader_charge_e": 1.59}, "Cu_atom_farthest_off_a_site": {"height_A": -2.97, "neighbours_A": {"Cu": [2.3, 2.32, 2.33, 2.34, 2.36, 2.41, 2.51, 2.61, 2.69, 2.74, 2.79]}, "next_atom_beyond_those_A": 3.23, "Voronoi_volume_A3": 10.9, "from_the_nearest_Cu_site_A": 1.2}, "Mg_to_that_A": 4.12, "host_atoms_well_off_their_sites": 4, "over_the_lowest_form_eV": {"r²SCAN": 1.08}}, {"form": "C", "Mg": {"height_A": -1.62, "neighbours_A": {"Cu": [2.34, 2.34, 2.42, 2.43, 2.66, 2.67, 2.71, 2.71], "Ti": [2.84]}, "next_atom_beyond_those_A": 3.13, "Voronoi_volume_A3": 13.4, "from_the_nearest_Cu_site_A": 1.31, "Bader_charge_e": 1.51}, "host_atoms_well_off_their_sites": 2, "over_the_lowest_form_eV": {"r²SCAN": 1.3}}], "main_hops": [{"hop": 1, "between_forms": ["B", "C"], "atoms_that_move_A": [["Cu", 2.15], ["Cu", 1.83], ["Mg", 1.57], ["Cu", 1.18]], "Mg_at_the_top": {"height_A": -2.09, "neighbours_A": {"Cu": [2.3, 2.44, 2.53, 2.57, 2.6, 2.65, 2.91, 2.95, 2.96]}, "next_atom_beyond_those_A": 2.99, "Voronoi_volume_A3": 14.1, "Bader_charge_e": 1.57}, "top_over_its_two_ends_eV": {"r²SCAN": [0.67, 0.45]}, "top_over_the_lowest_form_eV": {"r²SCAN": 1.74}}], "lowest_route_along_[110]": {"hops_in_a_repeat": 24, "repeat_A": {"[110]": 2.53, "[-110]": 12.64}, "highest_hop": 1, "migration_barrier_eV": {"r²SCAN": 1.74, "PBEsol": 1.74, "RPBE": 1.44}}, "lowest_route_along_[-110]": {"hops_in_a_repeat": 24, "repeat_A": {"[110]": 2.53, "[-110]": 12.64}, "highest_hop": 1, "migration_barrier_eV": {"r²SCAN": 1.74, "PBEsol": 1.74, "RPBE": 1.44}}}], "result": {"in the perfect crystal": {"carried_in_r²SCAN_by": "Mg in place of Cu, with one Cu vacancy", "activation_energy_eV": {"r²SCAN": 1.79, "PBEsol": 1.88, "RPBE": 1.55}}, "along [110]": {"carried_in_r²SCAN_by": "Mg in place of Cu, with one Cu vacancy", "activation_energy_eV": {"r²SCAN": 1.31, "PBEsol": 1.28, "RPBE": 1.15}}, "along [-110]": {"carried_in_r²SCAN_by": "Mg in place of Cu, with one Cu vacancy", "activation_energy_eV": {"r²SCAN": 1.31, "PBEsol": 1.28, "RPBE": 1.15}}, "segregation_energy_eV_negative_if_bound": {"r²SCAN": -0.71, "PBEsol": -0.71, "RPBE": -0.63}, "easiest_top_over_the_lowest_state_in_the_perfect_crystal_eV": {"r²SCAN": 0.6, "PBEsol": 0.57, "RPBE": 0.52}, "easiest_direction_less_the_perfect_crystal_eV": {"r²SCAN": -0.47, "PBEsol": -0.6, "RPBE": -0.4}, "agreement": "The methods agree on the sign. In r²SCAN, PBEsol and RPBE the activation energy is lower along the interface. They span 0.20 eV, or 33% of the largest.", "with_the_segregation_energy_counted": {"about": "That difference plus the segregation energy is the change in the activation energy of the flux of Mg, while it's dilute and in equilibrium with the perfect crystal. A strongly bound one soon fills its sites, and then gains less.", "easiest_direction_less_the_perfect_crystal_eV": {"r²SCAN": -1.18, "PBEsol": -1.31, "RPBE": -1.03}, "agreement": "The methods agree on the sign. In r²SCAN, PBEsol and RPBE that flux has a lower activation energy along the interface. They span 0.28 eV, or 21% of the largest."}, "log10_rates": {"about": "The common logarithm of (kT/h) exp(−E/kT), per second, with that activation energy as E. The prefactor is assumed, and entropies and correlation are left out, so it may be off by a few powers of ten.", "at_100_C": {"easiest direction": {"r²SCAN": -4.8, "PBEsol": -4.4, "RPBE": -2.6, "spread": 2.2}, "perfect crystal": {"r²SCAN": -11.3, "PBEsol": -12.5, "RPBE": -8.0, "spread": 4.5}}, "at_400_C": {"easiest direction": {"r²SCAN": 3.3, "PBEsol": 3.6, "RPBE": 4.5, "spread": 1.2}, "perfect crystal": {"r²SCAN": -0.3, "PBEsol": -0.9, "RPBE": 1.5, "spread": 2.4}}}}, "structures": {"of": "Mg in place of Cu, with one Cu vacancy, at the interface, relaxed in r²SCAN", "cell_A": [[-7.5849, 5.0566, 0.0], [-5.0566, -7.5849, 0.0], [3.7924, -2.5283, 23.6599]], "interface_at_z_A": 11.83, "symbols": "Ti N Ti N Ti N Ti N Ti N Ti N Ti N Ti N Ti N Cu Cu Cu Cu Cu Cu Cu Cu Cu Cu Cu Cu Cu Ti N Ti N Ti N Ti N Ti N Ti N Ti N Ti N Ti N Ti N Ti N Ti N Ti N Ti N Ti N Ti N Ti N Ti N Ti N Ti N Ti N Ti N Ti N Ti N Ti N Ti N Ti N Cu Cu Cu Cu Cu Cu Cu Cu Cu Cu Cu Cu Cu Cu Cu Cu Cu Cu Cu Cu Cu Cu Cu Cu Cu Cu Cu Cu Cu Cu Cu Cu Cu Cu Cu Cu Cu Cu Cu Cu Cu Cu Cu Cu Cu Cu Cu Cu Cu Cu Cu Cu Cu Cu Cu Cu Cu Cu Cu Cu Cu Cu Cu Cu Cu Cu Cu Cu Cu Cu Cu Cu Cu Cu Cu Cu Cu Cu Cu Cu Cu Cu Cu Cu Cu Cu Cu Cu Cu Cu Mg", "lowest_form_A": [[10.54, 2.14, 19.23], [12.64, 2.53, 19.19], [7.21, -2.96, 19.23], [9.26, -2.53, 19.24], [8.89, -0.43, 19.23], [10.96, -0.0, 19.24], [13.02, 0.43, 19.23], [10.11, -6.74, 19.23], [9.68, -4.68, 19.23], [11.78, -4.2, 19.31], [11.34, -2.1, 19.23], [13.5, -1.66, 19.32], [8.01, 3.84, 19.24], [10.11, 4.21, 19.23], [4.63, -1.31, 19.24], [6.72, -0.87, 19.32], [6.32, 1.26, 19.27], [8.45, 1.66, 19.31], [6.32, 1.26, 21.86], [13.81, -1.35, 21.41], [8.88, -1.25, 21.75], [8.76, 1.35, 21.41], [8.83, 3.83, 21.75], [11.39, -6.36, 21.75], [11.34, -1.28, 21.75], [11.37, 1.24, 21.68], [6.3, -3.79, 21.67], [6.41, -1.18, 21.41], [13.93, 1.26, 21.67], [8.85, -3.77, 21.68], [11.46, -3.88, 21.41], [4.27, 0.83, 12.97], [6.32, 1.26, 13.01], [5.91, 3.37, 12.99], [8.03, 3.76, 13.02], [2.5, -1.65, 12.99], [4.63, -1.29, 12.99], [6.73, -0.84, 13.01], [8.85, -0.4, 12.92], [8.36, 1.69, 13.06], [10.56, 2.11, 12.98], [10.13, 4.19, 13.05], [7.15, -2.95, 12.96], [9.27, -2.59, 12.94], [11.4, -2.12, 12.96], [11.0, 0.01, 12.98], [13.08, 0.4, 12.96], [12.66, 2.5, 12.99], [9.69, -4.65, 12.98], [6.31, 1.26, 15.11], [8.43, 1.68, 15.06], [8.01, 3.8, 15.08], [10.12, 4.21, 15.06], [4.63, -1.27, 15.07], [6.74, -0.85, 15.05], [8.86, -0.44, 15.04], [10.96, -0.01, 15.02], [10.54, 2.09, 15.07], [12.65, 2.52, 15.02], [7.18, -2.95, 15.07], [9.28, -2.54, 15.01], [11.37, -2.12, 15.06], [5.9, 3.36, 15.05], [13.07, 0.41, 15.07], [2.53, -1.69, 15.03], [9.71, -4.63, 15.07], [4.22, 0.84, 15.04], [8.42, 1.68, 17.18], [10.53, 2.1, 17.19], [10.12, 4.21, 17.16], [7.17, -2.95, 17.18], [6.74, -0.84, 17.18], [8.85, -0.43, 17.19], [10.95, -0.0, 17.15], [13.06, 0.42, 17.19], [12.64, 2.52, 17.16], [9.7, -4.64, 17.19], [9.27, -2.53, 17.15], [11.38, -2.11, 17.18], [13.48, -1.69, 17.18], [8.0, 3.79, 17.2], [10.11, -6.74, 17.16], [4.64, -1.26, 17.2], [11.81, -4.22, 17.18], [6.32, 1.26, 17.23], [7.58, 2.56, 23.44], [15.13, -0.02, 23.44], [10.09, 0.03, 23.44], [10.09, 2.51, 23.4], [5.09, -2.5, 23.44], [12.64, -5.08, 23.44], [12.66, -0.01, 23.4], [12.64, 2.53, 23.43], [7.56, -2.51, 23.4], [7.6, 0.0, 23.44], [10.12, -5.03, 23.4], [10.13, -2.56, 23.44], [12.61, -2.53, 23.44], [5.06, 6.33, 1.56], [7.57, -3.79, 1.56], [7.58, 3.8, 1.55], [2.52, -1.26, 1.55], [2.53, 1.28, 1.58], [10.11, -1.26, 1.56], [10.11, 3.8, 1.55], [5.04, -1.25, 1.55], [5.05, 1.26, 1.56], [5.04, 3.81, 1.57], [7.58, -1.27, 1.57], [7.57, 1.28, 1.56], [10.1, 1.26, 1.57], [6.32, 5.06, 3.34], [1.26, 0.02, 3.36], [8.84, 2.54, 3.35], [8.84, 5.06, 3.34], [3.78, 0.0, 3.36], [3.79, 2.54, 3.36], [11.36, 2.54, 3.35], [6.31, -2.52, 3.34], [6.32, 0.01, 3.35], [6.31, 2.53, 3.36], [8.84, -2.52, 3.36], [8.83, 0.01, 3.36], [11.36, 0.02, 3.36], [2.52, -1.28, 5.14], [2.51, 1.28, 5.15], [10.09, 3.81, 5.14], [5.06, -1.27, 5.14], [5.06, 1.26, 5.14], [5.06, 3.82, 5.14], [7.55, -3.77, 5.14], [7.56, -1.25, 5.15], [7.59, 1.28, 5.15], [7.58, 3.8, 5.14], [10.1, -1.23, 5.14], [10.09, 1.28, 5.16], [12.62, 1.28, 5.13], [3.79, -0.04, 6.88], [3.8, 2.57, 6.88], [6.27, -2.53, 6.98], [6.33, 0.0, 6.95], [6.33, 2.54, 6.92], [6.34, 5.06, 6.95], [8.79, -2.49, 6.92], [8.84, 0.02, 6.98], [8.84, 2.58, 6.96], [8.84, 5.04, 6.99], [11.38, 0.05, 6.94], [11.33, 2.58, 6.94], [8.81, -5.08, 6.88], [5.02, 1.33, 8.65], [5.06, 3.81, 8.73], [7.54, -1.32, 8.82], [7.59, 1.26, 8.76], [7.57, 3.78, 8.75], [2.56, -1.32, 8.9], [10.16, -1.24, 8.68], [10.08, 1.41, 8.74], [10.06, 3.94, 9.13], [5.01, -1.21, 8.69], [12.67, 1.31, 8.67], [7.5, -3.82, 8.73], [10.09, -3.83, 8.48], [6.28, 2.48, 10.44], [13.81, -0.01, 10.61], [4.57, -1.73, 11.01], [3.63, 0.42, 10.4], [11.4, 0.17, 10.31], [10.51, 2.33, 11.0], [6.83, -2.93, 10.94], [6.19, 0.02, 10.41], [8.7, -5.07, 10.49], [9.13, -2.71, 10.27], [11.43, -2.18, 10.94], [8.32, 3.73, 11.05], [8.86, -0.15, 10.77]], "top_of_the_easiest_route_A": [[10.54, 2.14, 19.23], [12.64, 2.53, 19.19], [7.21, -2.96, 19.23], [9.26, -2.53, 19.24], [8.89, -0.43, 19.23], [10.96, -0.0, 19.24], [13.02, 0.43, 19.23], [10.11, -6.74, 19.23], [9.68, -4.68, 19.23], [11.78, -4.2, 19.31], [11.34, -2.1, 19.23], [13.5, -1.66, 19.32], [8.01, 3.84, 19.24], [10.11, 4.21, 19.23], [4.63, -1.31, 19.24], [6.72, -0.87, 19.32], [6.32, 1.26, 19.27], [8.45, 1.66, 19.31], [6.32, 1.26, 21.86], [13.81, -1.35, 21.41], [8.88, -1.25, 21.75], [8.76, 1.35, 21.41], [8.83, 3.83, 21.75], [11.39, -6.36, 21.75], [11.34, -1.28, 21.75], [11.37, 1.24, 21.68], [6.3, -3.79, 21.67], [6.41, -1.18, 21.41], [13.93, 1.26, 21.67], [8.85, -3.77, 21.68], [11.46, -3.88, 21.41], [4.31, 0.82, 12.97], [6.36, 1.24, 13.0], [5.93, 3.33, 12.99], [8.06, 3.77, 12.99], [2.58, -1.62, 12.99], [4.7, -1.33, 12.94], [6.81, -0.87, 13.05], [8.88, -0.44, 12.99], [8.41, 1.66, 12.99], [10.58, 2.09, 12.98], [10.15, 4.09, 13.09], [7.19, -2.97, 12.99], [9.33, -2.6, 13.0], [11.4, -2.15, 12.91], [10.98, 0.01, 12.96], [13.11, 0.39, 12.95], [12.67, 2.53, 12.98], [9.72, -4.66, 12.98], [6.34, 1.25, 15.1], [8.45, 1.67, 15.05], [8.01, 3.78, 15.07], [10.14, 4.19, 15.07], [4.67, -1.28, 15.05], [6.77, -0.86, 15.07], [8.88, -0.43, 15.07], [10.98, -0.02, 15.02], [10.55, 2.07, 15.09], [12.67, 2.51, 15.02], [7.2, -2.97, 15.08], [9.3, -2.55, 15.03], [11.41, -2.13, 15.06], [5.92, 3.36, 15.04], [13.09, 0.41, 15.05], [2.56, -1.7, 15.02], [9.73, -4.66, 15.08], [4.25, 0.82, 15.04], [8.43, 1.68, 17.19], [10.54, 2.1, 17.2], [10.13, 4.2, 17.15], [7.18, -2.96, 17.2], [6.75, -0.84, 17.18], [8.86, -0.43, 17.19], [10.97, -0.0, 17.15], [13.07, 0.41, 17.18], [12.65, 2.52, 17.16], [9.71, -4.64, 17.19], [9.29, -2.55, 17.15], [11.39, -2.12, 17.19], [13.49, -1.7, 17.18], [8.01, 3.78, 17.2], [10.12, -6.74, 17.15], [4.65, -1.27, 17.2], [11.82, -4.22, 17.18], [6.33, 1.26, 17.23], [7.55, 2.57, 23.43], [15.11, -0.01, 23.43], [10.07, 0.05, 23.44], [10.07, 2.52, 23.4], [5.07, -2.49, 23.44], [12.61, -5.06, 23.44], [12.64, 0.0, 23.4], [12.62, 2.54, 23.42], [7.54, -2.5, 23.4], [7.59, 0.01, 23.44], [10.1, -5.02, 23.4], [10.11, -2.54, 23.44], [12.59, -2.52, 23.43], [5.02, 6.35, 1.55], [7.52, -3.77, 1.55], [7.54, 3.82, 1.55], [2.48, -1.24, 1.55], [2.49, 1.3, 1.56], [10.06, -1.24, 1.56], [10.07, 3.82, 1.55], [5.0, -1.23, 1.55], [5.01, 1.28, 1.56], [5.0, 3.83, 1.56], [7.54, -1.25, 1.57], [7.54, 1.3, 1.56], [10.05, 1.28, 1.57], [6.25, 5.1, 3.34], [1.2, 0.04, 3.34], [8.78, 2.58, 3.36], [8.78, 5.1, 3.35], [3.71, 0.04, 3.35], [3.72, 2.57, 3.34], [11.31, 2.56, 3.35], [6.24, -2.49, 3.35], [6.24, 0.04, 3.35], [6.24, 2.57, 3.35], [8.77, -2.5, 3.34], [8.77, 0.04, 3.36], [11.31, 0.05, 3.35], [2.43, -1.2, 5.14], [2.42, 1.32, 5.14], [10.03, 3.86, 5.13], [4.95, -1.2, 5.14], [4.94, 1.32, 5.14], [4.96, 3.85, 5.13], [7.5, -3.75, 5.14], [7.48, -1.23, 5.13], [7.49, 1.32, 5.13], [7.48, 3.86, 5.13], [10.02, -1.23, 5.13], [10.03, 1.3, 5.14], [12.57, 1.32, 5.14], [3.63, 0.1, 6.95], [3.64, 2.62, 6.97], [6.19, -2.46, 6.95], [6.21, 0.08, 6.87], [6.17, 2.62, 6.91], [6.22, 5.14, 6.97], [8.71, -2.49, 6.96], [8.74, -0.0, 6.9], [8.73, 2.62, 6.87], [8.72, 5.14, 6.94], [11.3, 0.04, 6.91], [11.29, 2.6, 6.89], [8.77, -5.01, 6.98], [4.92, 1.43, 8.72], [4.87, 3.93, 8.79], [7.4, -1.19, 8.82], [7.46, 1.3, 8.57], [7.45, 3.82, 8.68], [2.48, -1.35, 8.97], [9.88, -1.25, 8.83], [10.03, 1.34, 8.5], [9.9, 3.88, 8.81], [4.93, -1.08, 8.57], [12.58, 1.37, 8.78], [7.38, -3.75, 8.69], [6.22, 2.7, 10.39], [13.39, 0.16, 10.9], [8.76, -0.39, 10.98], [8.81, 2.03, 10.37], [3.78, 0.2, 10.4], [11.03, 0.24, 10.33], [11.26, 2.71, 10.54], [8.2, -2.69, 10.62], [6.37, 0.32, 10.54], [8.82, -5.0, 10.56], [9.95, -3.69, 8.82], [11.26, -2.24, 10.83], [8.11, 4.18, 11.02], [5.37, -2.03, 10.78]]}, "notes_on_the_results": {"doubts": ["For Mg as an interstitial, or on a site beside an interstitial Cu atom, at the interface: in this narrow cell it can travel through its periodic image, by a closed row of displaced atoms or by leaving a part of itself behind, which is no lone defect's route. Such forms, and the hops whose proposed paths do so, were set aside. "]}, "run_times": ["search for forms and paths on the learned potential PET-MAD, 39 runs (107 to 178 atoms): 2 to 4,138 s each on 8 vCPUs (AMD EPYC, AMD EPYC 9755, Intel Xeon).", "search for forms and paths on the learned potential PET-MAD, 4 runs (176 to 178 atoms): 105 to 6,195 s each on 16 vCPUs (AMD EPYC, AMD EPYC 9755, Intel Xeon).", "force constants on the learned potential PET-MAD, from which DFT's optimiser starts, 33 runs (176 to 178 atoms): 55 to 474 s each on 8 vCPUs (AMD EPYC, AMD EPYC 9755, Intel Xeon).", "r²SCAN relaxations of forms, paths and saddles in the DFT code, 46 runs (176 to 178 atoms): 11 to 319 s each on one H100.", "r²SCAN single point, with a search for lower electronic states, in the DFT code, 20 runs (107 to 178 atoms): 39 to 112 s each on one H100.", "PBEsol stresses of the perfect crystal, for its lattice, in the DFT code (1 atoms): 4 s on 16 vCPUs (AMD EPYC).", "PBEsol single point, with a search for lower electronic states, in the DFT code, 11 runs (107 to 178 atoms): 23 to 51 s each on one H100.", "RPBE stresses of the perfect crystal, for its lattice, in the DFT code (1 atoms): 5 s on 16 vCPUs (AMD EPYC).", "RPBE single point, with a search for lower electronic states, in the DFT code, 11 runs (107 to 178 atoms): 25 to 82 s each on one H100.", "r²SCAN single point, with a search for lower electronic states, in the DFT code (177 atoms): 82 s on one H200.", "PBEsol single point, with a search for lower electronic states, in the DFT code (177 atoms): 43 s on one H200.", "RPBE single point, with a search for lower electronic states, in the DFT code (177 atoms): 40 s on one H200.", "r²SCAN relaxations of forms, paths and saddles in the DFT code, 5 runs (107 to 108 atoms): 171 to 341 s each on 8 vCPUs (AMD EPYC, AMD EPYC 9755)."]}